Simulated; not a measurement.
{"formula": "Y5Pd4Au", "space_group": "P4/mmm", "property": "Mössbauer parameters", "of": {"nucleus": "197Au"}, "method": {"name": "r²SCAN", "program": "dft", "known_error": "Those of linear gold(I) were 11 to 38% too small, and those of square-planar gold(III) up to 1.9 mm/s off, most of all where the measured one is near zero."}, "notes": ["Spin–orbit coupling is left out, which can move the gradients at and beside Au. In our tests it moved some heavy elements' by next to nothing, and Bi's in Bi₂Se₃ by over half.", "The line was fitted to shifts from −1.47 to +2.45 mm/s, so one outside that range may be further off."], "structure": {"cell": {"a": 3.512, "c": 17.62}, "sites": [["Y", "1a", 0, 0, 0], ["Y", "2g", 0, 0, 0.1981], ["Y", "2g", 0, 0, 0.3962], ["Pd", "2h", 0.5, 0.5, 0.0989], ["Pd", "2h", 0.5, 0.5, 0.2971], ["Au", "1d", 0.5, 0.5, 0.5]], "relaxed_in": "r²SCAN", "starting_structure": "a calculated one from the Alexandria database"}, "values": {"sites": {"Au": {"isomer_shift_mm_per_s": null, "quadrupole_splitting_mm_per_s": -0.06, "Vzz_1e21_V_per_m2": -0.59, "asymmetry": 0, "Vzz_axis": "along c"}}}, "ground_state": {"method": "r²SCAN", "program": "dft", "energy_above_hull_meV_per_atom": 39, "magnetic_order": "none"}, "notes_on_the_results": {"notes": ["The parameters are for atoms at rest. Velocities are for the γ ray of 77.3 keV. The splitting has the sign of eQVzz, for the ground level's tabulated quadrupole moment Q of +547 mb (Stone, IAEA, INDC(NDS)-0833, 2021).", "At Au the isomer shift comes out as +6.31 mm/s.", "At Au, a coarser mesh of k-points changes the quadrupole splitting by 0.01 mm/s.", "By Löwdin's projections in the DFT code, Au's d orbitals hold 9.59 electrons, and dxy + dx²−y² − (dxz + dyz)/2 − dz² is +0.01, with z along the axis of Vzz. These counts move charge from anions to cations, so they compare only between sites with like neighbours, and to about 0.03 electron. A positive imbalance makes Vzz more positive, but uneven p orbitals, which aren't counted, often outweigh it.", "The isomer shift is against a source in Pt, from the density at the nucleus by a straight line that is fitted to the measured shifts of 12 sites. It misses those by nearly a fifth of their range, so the shift isn't given as a value."]}, "run_times": {"this_property": ["r²SCAN single point with electric field gradients (10 atoms, 1,944 k-points): 98 s on 4 vCPUs (Intel Xeon).", "r²SCAN single point with electric field gradients on a coarser k-mesh as a check (10 atoms, 900 k-points): 55 s on 4 vCPUs (Intel Xeon).", "r²SCAN single point (10 atoms, 392 k-points): 42 s on 4 vCPUs (Intel Xeon).", "Together these used 13 vCPU-minutes."]}}